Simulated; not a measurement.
{"formula": "BaMg2Au4Al", "space_group": "R-3m", "property": "optical response and colour of a metal", "method": {"name": "r²SCAN", "program": "dft", "known_error": "In our tests on 21 metals, its reflectance near 633 nm missed the measured one by 4 percentage points in the median, but by 19 to 28 in copper, TiN and AuAl₂, and in an earlier test by 38 in VN."}, "notes": ["The spectrum is that of independent particles, without local fields or spin–orbit coupling. The free electrons' damping isn't calculated, but taken as 0.1 eV. The transitions between bands are smeared by 0.1 eV, and their lifetimes, which would smooth peaks and dips, are left out.", "A reflectance is a flat surface's at normal incidence, and the colour is that of its mirror reflection in daylight. They and ε are means over polarisations. The film is free-standing and has that mean ε, and the sunlight is AM1.5G. The sphere is far smaller than the wavelength, and a value for a range is a mean over photon energy. The dip is the lowest clear local minimum from 390 to 750 nm, and its place is only rough.", "r²SCAN puts the filled d bands of Au too high, so any transitions from them begin too low, in a true metal by some tenths of an eV.", "The lowest plasmon is taken as the first energy at which ε₁ rises through zero with an ε₂ under 2, or under 5 if that zero is sharp."], "values": {"unscreened_plasma_energy_of_free_electrons_eV": 4.68, "least_unscreened_plasma_energy_over_polarisations_eV": 3.0, "polarisation_of_plasmon_and_onset": "across c", "lowest_plasmon_eV": null, "interband_onset_eV": null, "reflectance_percent": {"450 nm": 70, "550 nm": 63, "633 nm": 65, "650 nm": 66}, "permittivity_at_633_nm": {"ε1": -11, "ε2": 23}, "dip_in_reflectance": {"wavelength_nm": 570, "reflectance_percent": 63}, "interband_ε2": {"0.5 eV": 78, "0.75 eV": 43, "1 eV": 28, "1.25 eV": 22, "1.5 eV": 24, "2 eV": 21, "3 eV": 7.1, "5 eV": 4.6}, "plasmonic_quality_−ε1/ε2_at_633_nm": 0.47, "colour_CIELAB": {"L*": 84, "a*": 2, "b*": -5, "C*": 5}, "sunlight_absorbed_by_an_opaque_piece_percent": 32, "daylight_through_a_10_nm_film_percent": 20, "width_of_hyperbolic_range_eV": 0.0, "absorption_of_a_small_sphere_in_water_um2_per_um3": {"400 to 700 nm": 15, "700 to 1350 nm": 4.5}, "mean_interband_ε2_from_800_to_2500_nm": 35}, "structure": {"cell": {"a": 4.527, "c": 29.535}, "sites": [["Ba", "3a", 0, 0, 0], ["Mg", "6c", 0, 0, 0.2333], ["Au", "6c", 0, 0, 0.1382], ["Au", "6c", 0, 0, 0.4091], ["Al", "3b", 0, 0, 0.5]], "relaxed_in": "r²SCAN", "starting_structure": "a calculated one from the Alexandria database"}, "ground_state": {"method": "r²SCAN", "program": "dft", "energy_above_hull_meV_per_atom": 90, "magnetic_order": "none"}, "notes_on_the_results": {"notes": ["The free electrons' plasma energy is 4.68 eV (5.3 across c and 3.0 along c). The plasmon is given for light polarised across c, where the crystal conducts best. That polarisation's ε₁ first rises through zero at 7.14 eV, but with an ε₂ of 2.3 that is too damped to count as a plasmon. With such a loss a zero counts only if its width is under a fifth of its energy, and this one's width is 4.83 eV. That polarisation has no plasmon up to 20 eV.", "Up to 8 eV, the mean ε₂ of the transitions between bands has local peaks of 31 at 1.7 eV and 4.7 at 4.9 eV. For light polarised across c, the ε₂ of the transitions between bands is already over 1 at 0.3 eV, the lowest energy that is looked at, so no onset is given.", "At 633 nm, depending on the polarisation, it reflects 63% across c and 70% along c, a contrast of 8 points by the unrounded values.", "Between 0.5 and 5 eV, a small sphere of it in water absorbs with its most prominent peak at 4.04 eV, where its cross-section for each volume is 125 μm² per μm³ and ε is −2.9 + 3.2i for the polarisation that absorbs most. The sphere's plasmon needs ε₁ near −3.5 and a small ε₂.", "From 7.14 eV to 8 eV, the highest that is looked at, ε₁ is negative for one polarisation and positive for another, and that is the widest of several such stretches. But to count as hyperbolic it has to be larger in size than ε₂ in both, and no such range is 0.05 eV wide. Within that stretch it comes nearest at 7.52 eV, where ε is 0.17 + 2.4i across c and −0.15 + 2.1i along c."]}, "run_times": {"this_property": ["r²SCAN single point with independent-particle optics (8 atoms, 432 k-points, 111 bands, k·p interpolation between the k-points): 93 s on 4 vCPUs (Intel Xeon)."]}}